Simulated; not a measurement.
{"formula": "NiRh2Ir", "space_group": "Pmmm", "property": "orbital make-up of the electronic states", "method": {"name": "r²SCAN, with Löwdin's projections of the states", "program": "our DFT code", "known_error": "In our tests on 61 crystals, our DFT code and VASP agreed within 0.05 eV on a centre and 1 point on a share nine times in ten, but another choice of orbitals often changes a share by 10 to 60% of itself, and typically moves a centre by 0.1 eV, or by 0.3 for an early metal's d and 0.7 for a metal's p."}, "notes": ["Our DFT code projects the states on free atoms' orbitals, made orthogonal by Löwdin's method, and our own script averages over energy, so counts and shares are approximate.", "A shell's centre is the mean energy of the middle 80% of its filled states, over all its element's atoms, and its marks are the means around their 10% and 90% points. Its count includes its share of the bonds, so a formally empty shell has one too.", "Energies are from the Fermi level, and states are counted down to −12 eV. A shell may have gaps between its marks, so its centre is a mean and needn't be a level. Weight in a distant band can pull a mark far out, and the centre too.", "Densities of states are of both spins, and are converged to about 5%, except beside narrow peaks and in dips. Those at the Fermi level are averaged over about 0.1 eV, so beside a steep edge they take in its tail.", "The rest of the states lies in shells that aren't named, such as most elements' outer s, or in no orbital, as between the atoms. Most metals' empty p shells aren't projected on, so their neighbours' counts and shares take in part of that weight.", "These states are calculated without spin–orbit coupling, which would split Ir 5d.", "The remaining notes are on the crystal's structure and ground state.", "r²SCAN can give a metal moments that are too large, or that the real one lacks, and can choose the wrong order."], "structure": {"cell": {"a": 2.679, "b": 3.741, "c": 5.257}, "sites": [["Ni", "1a", 0, 0, 0], ["Rh", "2t", 0.5, 0.5, 0.2457], ["Ir", "1c", 0, 0, 0.5]], "relaxed_in": "r²SCAN", "starting_structure": "a calculated one from the Alexandria database"}, "values": {"filled_shells": {"Ni 3d": {"electrons_per_atom": 8.7, "centre_eV": -2.09, "lower_mark_eV": -4.2, "upper_mark_eV": -0.6}, "Rh 4d": {"electrons_per_atom": 8.2, "centre_eV": -3.24, "lower_mark_eV": -5.9, "upper_mark_eV": -0.7}, "Ir 5d": {"electrons_per_atom": 7.8, "centre_eV": -3.85, "lower_mark_eV": -6.2, "upper_mark_eV": -0.9}}, "states_at_the_fermi_level_per_eV_per_atom": 1.09, "mean_states_per_eV_per_atom_in_ranges_from_the_fermi_level": {"−1.5 to 0 eV": 1.36, "−0.3 to 0 eV": 1.11, "0 to 0.3 eV": 1.2, "0 to 1.5 eV": 0.95}, "shares_at_the_fermi_level_percent": {"Rh 4d": 47, "Ni 3d": 25, "Ir 5d": 23, "the rest": 5}, "states_at_the_fermi_level_per_eV_per_atom_of_its_element": {"Ni 3d": 1.09, "Rh 4d": 1.04, "Ir 5d": 0.99}}, "ground_state": {"method": "r²SCAN", "program": "our DFT code", "energy_above_hull_meV_per_atom": 28, "magnetic_order": "antiferromagnetic"}, "notes_on_the_results": {"notes": ["Within 1.5 eV of the Fermi level the density of states, per eV and atom and averaged over about 0.1 eV, is highest (1.73) at −1.45 eV. Within 1.5 eV of the Fermi level it is lowest (0.28) at the upper end of that range."]}, "run_times": {"this_property": ["Our DFT code, r²SCAN single point with density of states (8 atoms, 520 k-points, 3,024-point k-mesh for the density of states, spin-polarised): 89 s on 16 vCPUs (Intel Xeon)."]}}